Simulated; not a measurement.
{"formula": "K3Na4Si3(BF4)F18", "space_group": "Imm2", "property": "Bader charges", "method": {"name": "r²SCAN, with Bader's analysis of the density", "program": "our DFT code", "known_error": "In our tests on over 100 crystals, our DFT code's and VASP's mean charges of an element differed by 0.01 e in the median, and by about 0.3 e at most, in perchlorates, where our DFT code's match a calculation with all the electrons."}, "notes": ["A Bader charge is not an oxidation state: in a salt it's usually smaller, and in an alloy it also counts how the atoms share the space.", "Our own script averages the atoms' charges, and gives any maximum of the density on a bond between two like atoms of a non-metal or metalloid to those atoms.", "The remaining notes are on the crystal's structure and ground state.", "The gap of a halide in r²SCAN is typically 25 to 35% too narrow, by our tests."], "values": {"mean_charges_e": {"K": 0.92, "Na": 0.92, "Si": 3.41, "B": 2.52, "F": -0.87}, "mean_basin_volumes_Å3": {"K": 19.3, "Na": 8.2, "Si": 2.3, "B": 1.0, "F": 14.9}}, "structure": {"cell": {"a": 5.515, "b": 17.056, "c": 9.086}, "sites": [["K", "2a", 0, 0, 0], ["K", "4d", 0, 0.3739, 0.161], ["Na", "4d", 0, 0.1423, 0.3403], ["Na", "4d", 0, 0.33, 0.5934], ["Si", "2b", 0, 0.5, 0.7377], ["Si", "4d", 0, 0.2133, 0.9262], ["B", "2a", 0, 0, 0.6304], ["F", "2b", 0, 0.5, 0.5505], ["F", "2b", 0, 0.5, 0.9209], ["F", "4c", 0.2077, 0, 0.7201], ["F", "4d", 0, 0.0678, 0.5442], ["F", "4d", 0, 0.2026, 0.1137], ["F", "4d", 0, 0.2252, 0.743], ["F", "8e", 0.2164, 0.4289, 0.7318], ["F", "8e", 0.2181, 0.2827, 0.9456], ["F", "8e", 0.2181, 0.1436, 0.9137]], "relaxed_in": "r²SCAN", "starting_structure": "a measured one from the Crystallography Open Database"}, "ground_state": {"method": "r²SCAN", "program": "our DFT code", "energy_above_hull_meV_per_atom": 0, "magnetic_order": "none"}, "run_times": {"this_property": ["Our DFT code, r²SCAN single point with Bader charges (33 atoms, 96 k-points): 21 s on 16 vCPUs (AMD EPYC)."]}}